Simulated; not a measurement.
{"formula": "Ca3Au7Ge4", "space_group": "C2/m", "property": "relaxed structure and formation energy", "method": {"name": "r²SCAN", "program": "our DFT code", "known_error": "On alloys and other crystals with few anions or none in our tests, it missed measured formation enthalpies by 0.05 eV per atom and volumes by 1.5% on average. Its competing phases and elements may have used any of our builds. Put on one zero, their energies agreed within 0.13 meV per atom in nine of ten, but about one magnetic run in fifty ended in another state."}, "notes": ["A learned potential took the relaxation's first steps, and DFT finished it. No distortion of lower symmetry was looked for, except any that an order of spins or orbitals brings, so the crystal may be unstable against one.", "The values with spin–orbit coupling rest on a further run, with no atom moved. All the others leave it out. In our tests on six compounds, our DFT code and VASP differed by 0.01 eV per atom on average in the coupling's effect on the formation energy.", "The hull is built from a list of measured and predicted phases of these elements, in the same method. Most of those were relaxed by a learned potential and then loosely by DFT, which in a few left the potential's cell as it was.", "In our tests the cohesive energies of 22 transition metals missed by 0.4 eV per atom on average, and a compound carries its elements' errors in proportion.", "The states at the Fermi level are averaged over about 0.1 eV.", "A label such as Ca1 counts that element's sites, in the structure's order.", "The formation energy is relative to fcc Ca, fcc Au and diamond Ge."], "values": {"formation_energy_eV_per_atom": -0.512, "energy_above_hull_meV_per_atom": 28, "cohesive_energy_eV_per_atom": 3.78, "band_gap_eV": 0.0, "states_at_fermi_level_per_eV_per_atom": 0.32, "unenhanced_sommerfeld_coefficient_mJ_per_K2_per_mol_of_atoms": 0.76, "density_g_per_cm3": 10.56, "volume_Å3_per_atom": 20.1, "magnetic_order": "none", "formation_energy_with_spin_orbit_eV_per_atom": -0.523, "band_gap_with_spin_orbit_eV": 0.0, "states_at_fermi_level_with_spin_orbit_per_eV_per_atom": 0.33, "dimensions_of_bonding": 3, "is_polar": false, "nearest_neighbours_Å": {"Au–Ge": 2.57, "Ca–Ge": 3.1, "Ca–Au": 3.12}, "neighbours": {"Ca1": "10 Au (2 at 3.12, 4 at 3.31 and 4 at 3.61 Å) and 6 Ge (2 at 3.14 and 4 at 3.46 Å)", "Ca2": "5 Ge (2 at 3.10, 2 at 3.16 and 1 at 3.57 Å) and 10 Au at 3.18 to 3.51 Å [1 more Ge at 3.97 Å]", "Au1": "2 Ge at 2.60 Å (180° apart), 6 Au (2 at 3.01 and 4 at 3.22 Å) and 4 Ca at 3.22 Å", "Au2": "3 Ge (2 at 2.57 and 1 at 2.67 Å), 3 Au (2 at 2.87 and 1 at 3.01 Å) and 4 Ca (1 at 3.12, 2 at 3.23 and 1 at 3.35 Å)", "Au3": "4 Ge (1 at 2.59, 1 at 2.64 and 2 at 2.77 Å), 1 Au at 2.80 Å and 5 Ca (2 at 3.18, 1 at 3.51 and 2 at 3.61 Å) [2 more Au at 3.36 Å]", "Au4": "3 Ge (1 at 2.66 and 2 at 2.71 Å), 5 Au (1 at 2.80, 2 at 2.87 and 2 at 3.22 Å) and 4 Ca (1 at 3.29, 2 at 3.31 and 1 at 3.37 Å)", "Ge1": "6 Au at 2.60 to 2.77 Å and 3 Ca (1 at 3.14 and 2 at 3.16 Å)", "Ge2": "5 Au at 2.57 to 2.67 Å and 5 Ca (2 at 3.10, 2 at 3.46 and 1 at 3.57 Å)"}, "shortest_distances_of_other_pairs_Å": {"Ge–Ge": 3.81}, "lowest_mixture_of_other_formulas": [{"formula": "Ca3Au9Ge2", "space_group": "Pnnm", "share_of_atoms": 0.667, "formation_energy_eV_per_atom": -0.557, "structure_is_from": "the Materials Project"}, {"formula": "CaAuGe", "space_group": "Pnma", "share_of_atoms": 0.214, "formation_energy_eV_per_atom": -0.788, "structure_is_from": "the Materials Project"}, {"formula": "Ge", "share_of_atoms": 0.119}], "energy_above_that_mixture_meV_per_atom": 28}, "structure": {"cell": {"a": 16.283, "b": 4.388, "c": 9.66, "beta": 125.38}, "sites": [["Ca", "2a", 0, 0, 0], ["Ca", "4i", 0.3224, 0, 0.3294], ["Au", "2c", 0, 0, 0.5], ["Au", "4i", 0.1421, 0, 0.3958], ["Au", "4i", 0.3092, 0, 0.9538], ["Au", "4i", 0.4977, 0, 0.7415], ["Ge", "4i", 0.1161, 0, 0.8306], ["Ge", "4i", 0.3205, 0, 0.6975]], "relaxed_in": "r²SCAN", "before_relaxation": {"source": "a calculated one from the Alexandria database", "space_group": "C2/m", "cell": {"a": 16.468, "b": 4.433, "c": 9.762, "beta": 125.47}, "sites": [["Ca", "2a", 0, 0, 0], ["Ca", "4i", 0.3222, 0, 0.3281], ["Au", "2c", 0, 0, 0.5], ["Au", "4i", 0.1424, 0, 0.3981], ["Au", "4i", 0.3096, 0, 0.9539], ["Au", "4i", 0.4974, 0, 0.7379], ["Ge", "4i", 0.1165, 0, 0.8322], ["Ge", "4i", 0.3209, 0, 0.6984]]}}, "notes_on_the_results": {"notes": ["Another structure of this formula, one from the Materials Project in space group Imm2, lies 14 meV per atom below the crystal. That structure has a formation energy of −0.526 eV per atom and 20.0 Å³ per atom, and is listed with 14 atoms in its primitive cell. On its own mesh of k-points, that structure's gap is zero in r²SCAN.", "No lower state came from starting with parallel spins."]}, "run_times": {"relaxation_and_ground_state": ["The learned potential PET-MAD, first guess at the structure, which DFT may not use (14 atoms): 10 s on 4 vCPUs (Intel Xeon).", "Our DFT code, r²SCAN single point, 2 runs (14 atoms): 32 s (40 k-points, spin-polarised) and 33 s (135 k-points, light settings) on 4 vCPUs (Intel Xeon).", "Our DFT code, r²SCAN single point, 3 runs (14 atoms): from 19 s (135 k-points, spin-polarised, light settings) to 24 s (324 k-points) on 16 vCPUs (Intel Xeon), summing to 64 s.", "Our DFT code, r²SCAN relaxation, 2 runs (14 atoms): 25 s (135 k-points, 6 steps) and 43 s (324 k-points, 4 steps) on 16 vCPUs (Intel Xeon).", "Our DFT code, r²SCAN single point with band energies (14 atoms, 160 k-points, bands at 214 k-points): 41 s on 16 vCPUs (Intel Xeon).", "Our DFT code, r²SCAN single point with density of states (14 atoms, 81 k-points, 648-point k-mesh for the density of states): 34 s on 16 vCPUs (Intel Xeon).", "Our DFT code, r²SCAN+SOC single point with density of states (14 atoms, 81 k-points, 648-point k-mesh for the density of states): 1.9 min on 16 vCPUs (Intel Xeon).", "Together these used 90 vCPU-minutes."]}}